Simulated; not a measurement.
{"formula": "RbMnCr2O8", "space_group": "P-1", "property": "refractive index and optical absorption", "method": {"name": "r²SCAN+U by independent particles, moved to HSE06's gap, without excitons, local fields, phonons or spin–orbit coupling", "program": "dft", "known_error": "We have no test on magnets, and in our tests on 54 other crystals with direct gaps over 1.2 eV, it missed the refractive index measured below the gap by 3% on average."}, "notes": ["In a magnet one shift for all transitions is crude, and those within an ion's own shell, which colour many such crystals, are missing.", "The onsets share the error of HSE06's gap. In our tests on 44 magnetic insulators of 3d metals, HSE06 missed the measured gap, mostly an edge of absorption, by 0.7 eV on average, and was usually too wide.", "The remaining notes are on the crystal's structure and ground state.", "In our tests on oxides, the gap in r²SCAN with a U missed measured ones by 0.5 eV on average, and was about as often too wide as too narrow.", "r²SCAN+U can choose the wrong magnetic order, or give one to a crystal that really has none."], "caution": "Some of these results are doubtful; see the notes after them.", "structure": {"cell": {"a": 4.994, "b": 5.133, "c": 8.074, "alpha": 82.73, "beta": 85.32, "gamma": 66.44}, "sites": [["Rb", "1a", 0, 0, 0], ["Mn", "1b", 0, 0, 0.5], ["Cr", "2i", 0.3865, 0.3718, 0.3025], ["O", "2i", 0.2476, 0.7929, 0.6801], ["O", "2i", 0.2215, 0.2304, 0.4507], ["O", "2i", 0.2781, 0.7114, 0.3238], ["O", "2i", 0.3095, 0.3375, 0.1205]], "relaxed_in": "r²SCAN+U (U = 1.7 eV on Mn and 1 eV on Cr)", "starting_structure": "a calculated one from the Open Quantum Materials Database"}, "values": {"refractive_index_at_long_wavelengths": 2.07, "electronic_permittivity": 4.27, "refractive_index_at_589_nm": 2.19, "refractive_index_at_589_nm_by_polarisation": {"at 32° from c": 2.12, "at 28° from a": 2.16, "nearly perpendicular to the ac plane": 2.28}, "birefringence_at_long_wavelengths": 0.094, "birefringence_at_589_nm": 0.161, "abbe_number": null, "onset_of_direct_absorption_at_1_per_μm_eV": 2.69, "onset_above_band_gap_eV": 0.08, "onset_of_direct_absorption_at_10_per_μm_eV": 2.73, "direct_absorption_at_589_nm_per_μm": 0, "efficiency_of_an_ideal_solar_cell_0.5_μm_thick_by_direct_absorption_percent": 4.7}, "ground_state": {"method": "r²SCAN+U", "program": "dft", "energy_above_hull_meV_per_atom": 11, "magnetic_order": "antiferromagnetic"}, "notes_on_the_results": {"notes": ["Every transition is moved up by 1.23 eV, which makes the least direct gap 2.69 eV, as in HSE06. The band gap in HSE06 is 2.60 eV, and without phonons nothing is absorbed between the two.", "The transition across r²SCAN+U's least direct gap is weak: its Kane energy 2|p|²/m is 0.10 eV, as a mean over polarisations. No transition at that point up to 3.0 eV higher has a mean Kane energy of 1 eV. But absorption is strong just above that gap, so the transition across the least direct gap doesn't describe the edge.", "Some polarisation reaches 1 per μm at 2.69 eV, but from 2.89 to 3.31 eV none does, and only at 3.50 eV do they all. The first polarisation lies nearly perpendicular to the ac plane and the last at 26° from c, 90° apart. In between, the strongest absorption falls back to 0.00 per μm, at 3.03 eV.", "Up to 10 eV, the mean ε₂, smoothed by 0.1 eV, has peaks of 2.5 at 3.8 eV, 5.1 at 4.8 eV, 4.6 at 6.7 eV and 3.3 at 8.4 eV.", "The mean index rises by 0.1562 from 656 to 486 nm, for an Abbe number of 7.6, which doesn't count, since the crystal absorbs at or near those wavelengths.", "Sunlight (AM1.5G) offers 5.0 mA/cm² above the band gap of 2.60 eV, of which a film 500 nm thick on a mirror, with no reflection at its front, absorbs 2.3 by direct transitions. With only the radiative loss of a perfect absorber with that gap, a film's efficiency would be 4.7%.", "A weaker band lies below the main absorption, and the onset at 1 per μm may be either's."]}, "run_times": {"this_property": ["HSE06 single point with band energies (24 atoms, 24 k-points, bands at 5 k-points, spin-polarised): 42 s on 16 vCPUs (AMD EPYC).", "r²SCAN+U single point with independent-particle optics (24 atoms, 112 k-points, 208 bands, k·p interpolation between the k-points, spin-polarised): 3.3 min on 16 vCPUs (Intel Xeon).", "r²SCAN+U single point with independent-particle optics (24 atoms, 112 k-points, 1 k-point for the optics, 62 empty bands, spin-polarised): 2.2 min on 16 vCPUs (Intel Xeon).", "Together these used 99 vCPU-minutes."]}}